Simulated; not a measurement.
{"formula": "MgHgSe2", "space_group": "C2/m", "property": "electric field gradients and quadrupole couplings", "method": {"name": "r²SCAN+rVV10", "program": "dft", "known_error": "These runs use's own PAW data, which differ from the ground state's."}, "notes": ["The gradients are for atoms at rest. Vzz is the tensor's principal value of largest size. A coupling is the size of eQVzz/h, for the isotope's tabulated quadrupole moment Q (Stone, IAEA, INDC(NDS)-0833, 2021).", "Spin–orbit coupling is left out, which can move the gradients at and beside Hg. In our tests it moved some heavy elements' by next to nothing, and Bi's in Bi₂Se₃ by over half.", "We haven't compared a gradient at Hg with measurement, so the known error doesn't cover it.", "The remaining notes are on the crystal's structure and ground state.", "Without spin–orbit coupling, a narrow gap in r²SCAN+rVV10 of a compound of Sb, Te, Hg or Tl can be too wide as well as too narrow."], "caution": "The crystal's structure or ground state is in some doubt; see the notes after the results.", "values": {"sites": {"Mg": {"Vzz_1e21_V_per_m2": 2.12, "asymmetry": 0.07, "isotope": "25Mg", "quadrupole_coupling_size_MHz": 10.2, "highest_NQR_line_MHz": 3.06}, "Hg": {"Vzz_1e21_V_per_m2": -60.7, "asymmetry": 0.13, "Vzz_axis": "towards a neighbouring Se", "isotope": "201Hg", "quadrupole_coupling_size_MHz": 568, "highest_NQR_line_MHz": 285}, "Se": {"Vzz_1e21_V_per_m2": 31.1, "asymmetry": 0.04}}}, "structure": {"cell": {"a": 7.319, "b": 3.928, "c": 6.783, "beta": 85.23}, "sites": [["Mg", "2a", 0, 0, 0], ["Hg", "2d", 0, 0.5, 0.5], ["Se", "4i", 0.32, 0, 0.2079]], "relaxed_in": "r²SCAN+rVV10", "starting_structure": "a calculated one from the Alexandria database"}, "ground_state": {"method": "r²SCAN+rVV10", "program": "dft", "energy_above_hull_meV_per_atom": 75, "magnetic_order": "none"}, "notes_on_the_results": {"notes": ["The remaining notes are on the crystal's structure and ground state.", "The crystal's relaxation moved far from the starting structure.", "Another structure of this formula, one from Alexandria in space group Pmn2_1, lies 40 meV per atom below the crystal."]}, "run_times": {"this_property": ["r²SCAN+rVV10 single point with electric field gradients (4 atoms, 400 k-points): 15 s on 4 vCPUs (Intel Xeon)."]}}